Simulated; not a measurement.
{"material": "amorphous Sb₃₄In₁₁Te₅₅", "family": "selector and phase-change alloys", "design": {"base": "Te", "second": "In", "second_percent": 11, "third": "Sb", "third_percent": 34, "fourth": null, "fourth_percent": 0}, "nominal_atomic_percent": {"In": 11.0, "Sb": 34.0, "Te": 55.0}, "method": "One cell of this glass, which learned potentials quenched from the melt and DFT then relaxed. One cell's values scatter about the glass's. The melts were cooled under a load, which was chosen to bring six trial glasses near their measured densities. So fast a quench leaves more disorder than a real glass has, and the composition may really crystallise or unmix. VASP then calculated the cells in r²SCAN+rVV10 at one k-point, without spin. A cell counts as relaxed if no force is over 0.15 eV/Å. A learned potential proposes how the ions follow a strain or a field, and directions in which it slides are pinned. That can leave one cell's modulus a fifth too high. The moduli are Voigt's averages, an upper bound. Neighbours are counted within 0.4 Å of the sum of their covalent radii but not across four-membered rings, and their means are over the atoms. The mean bond length averages each kind of bond's median. The formation energy is from the elements' crystals and molecules, whose runs had their own cutoff and k-meshes, with no correction. The electrons' responses are plain r²SCAN's. The spectrum is of independent electrons on a finer mesh, with the empty bands raised by HSE06's shift. Tauc's line is fitted where α is 100,000 to 400,000 per cm. The index is at 1550 nm, from that spectrum alone. The index leaves out the defects' absorption, below the Tauc gap or under 0.25 eV in r²SCAN. A nearly gapless cell's index can be a fifth from the others'.", "check_against_measurements": {"summary": "Against measurements on chalcogenide films and glasses, this method's mean error, and its root-mean-square error in a change, were: density 3% low and 4% (32 cases, and 1 with no value); Young's modulus 14% low and 20% (32 cases); index 7% high and 11% (18 cases); dielectric constant κ 4% high and 24% (8 cases, and 2 with no value); Tauc gap 22% low and 29% (27 cases). Over amorphous materials of all sorts, they were 1% high and 2% for 50 bond lengths, and 1% high and 13% for 53 coordination numbers. Between like materials the Tauc gap did no better than predicting no change. There were too few cases to judge dielectric constant κ. No formation energy or thermal conductivity was compared.", "properties": {"density": {"bar": "met", "least_change_taken_as_resolved": "10%"}, "Young's modulus": {"bar": "missed, with an error in a change of 20%, against a bar of 13% and 44% for predicting no change", "least_change_taken_as_resolved": "22%"}, "refractive index": {"bar": "missed, with an error in a change of 11%, against a bar of 3.5% and 22% for predicting no change", "least_change_taken_as_resolved": "13%"}, "mean bond length": {"bar": "missed, with an error in a change of 2.7% among films, against a bar of 2% and 22% for predicting no change", "least_change_taken_as_resolved": "4%"}, "mean coordination number": {"bar": "missed, with an error in a change of 13% (15% among films), against a bar of 10% and 69% for predicting no change", "least_change_taken_as_resolved": "17%"}}, "failed": {"Tauc gap, between like materials": "an error in a change of 29%, against a bar of 9% and 24% for predicting no change"}}, "atoms_in_the_cell": {"In": 11, "Sb": 35, "Te": 56}, "density_g_per_cm3": 5.892, "youngs_modulus_gpa": 21.759, "mean_coordination": 2.784, "mean_bond_length_angstrom": 2.879, "formation_energy_ev_per_atom": -0.07, "refractive_index": 4.769, "tauc_gap_ev": 0.726, "bulk_modulus_gpa": 18.173, "shear_modulus_gpa": 8.366, "hse06_gap_between_levels_at_gamma_ev": 0.652, "failures": ["It gave no response to a field. Its ε∞ was very uneven or far too large, as a level in the gap can make it, and is left out."], "structure_from_the_learned_potential": {"cubic_cell_side_angstrom": 15.074, "positions_angstrom": {"In": [[9.621, 11.083, 9.056], [14.922, 10.165, 3.904], [9.388, 8.95, 13.617], [9.13, 4.983, 14.295], [5.801, 0.426, 11.714], [10.501, 12.515, 12.597], [5.909, 3.114, 2.598], [9.144, 1.59, 5.02], [12.898, 8.432, 6.827], [14.435, 0.347, 10.905], [6.822, 5.705, 5.556]], "Sb": [[14.593, 11.138, 10.474], [1.775, 3.687, 2.395], [3.377, 3.419, 10.497], [11.929, 14.636, 3.33], [7.68, 12.142, 0.756], [3.79, 9.659, 11.953], [6.705, 7.782, 1.584], [10.35, 4.244, 8.052], [9.541, 0.303, 9.466], [14.092, 3.459, 5.217], [0.959, 10.798, 14.758], [13.392, 14.113, 0.787], [3.633, 11.94, 2.771], [0.923, 7.296, 10.823], [9.749, 8.321, 4.519], [12.522, 5.957, 12.676], [7.703, 13.294, 8.53], [8.714, 12.43, 5.122], [13.622, 1.07, 6.839], [1.41, 12.419, 6.241], [4.6, 8.15, 7.803], [13.552, 4.352, 14.881], [11.338, 1.701, 13.151], [3.873, 12.706, 13.831], [2.137, 6.817, 0.032], [4.907, 4.013, 14.319], [5.395, 14.026, 6.425], [1.64, 6.399, 5.391], [2.798, 14.974, 8.67], [7.469, 6.986, 10.587], [13.315, 11.19, 0.712], [5.137, 10.805, 0.576], [3.433, 1.547, 14.808], [14.389, 4.887, 8.411], [6.946, 9.687, 7.115]], "Te": [[5.387, 13.189, 10.189], [8.846, 7.162, 6.947], [8.66, 0.386, 12.161], [2.637, 14.953, 5.662], [10.872, 3.777, 5.292], [10.245, 4.451, 11.685], [4.441, 5.436, 2.039], [10.315, 14.559, 6.441], [14.202, 1.777, 13.778], [5.731, 5.661, 8.522], [7.096, 9.781, 4.29], [11.092, 3.083, 0.547], [12.164, 10.323, 13.359], [9.944, 8.693, 10.701], [11.616, 12.938, 10.122], [15.023, 4.545, 11.152], [4.37, 7.328, 5.013], [11.015, 10.513, 6.617], [1.686, 4.237, 14.077], [4.535, 2.069, 8.289], [5.669, 14.8, 14.516], [7.008, 7.018, 13.792], [14.601, 13.07, 8.347], [2.649, 0.896, 11.636], [8.973, 9.674, 1.358], [12.786, 7.081, 9.229], [10.647, 12.143, 3.067], [6.218, 9.52, 10.409], [12.451, 6.79, 4.582], [0.368, 12.801, 12.544], [0.452, 6.283, 2.333], [2.099, 3.573, 5.268], [0.705, 1.846, 8.533], [2.162, 10.161, 9.706], [6.599, 2.846, 5.278], [2.004, 13.381, 0.855], [10.861, 14.319, 14.668], [11.031, 6.928, 15.045], [14.845, 12.964, 3.957], [7.86, 11.49, 13.041], [14.354, 2.109, 2.755], [5.983, 3.294, 11.666], [8.075, 2.68, 8.572], [3.863, 1.183, 2.533], [15.008, 7.991, 13.692], [6.7, 14.076, 3.906], [1.997, 5.942, 8.275], [7.383, 2.828, 0.188], [3.511, 6.851, 11.982], [9.458, 0.724, 2.399], [12.806, 8.931, 2.659], [2.197, 9.515, 2.416], [8.455, 6.053, 3.022], [4.511, 11.389, 6.676], [0.485, 9.327, 6.5], [12.295, 2.333, 9.045]]}}, "structure_relaxed_by_dft": {"cubic_cell_side_angstrom": 15.284, "positions_angstrom": {"In": [[9.894, 11.305, 9.252], [15.202, 10.17, 3.934], [9.374, 8.996, 13.691], [9.237, 4.996, 14.654], [6.133, 0.299, 11.892], [10.678, 12.806, 12.76], [6.004, 3.267, 2.739], [9.315, 1.708, 5.079], [12.939, 8.58, 6.877], [14.752, 0.426, 11.039], [6.974, 5.814, 5.88]], "Sb": [[14.829, 11.378, 10.545], [1.721, 3.715, 2.457], [3.411, 3.24, 10.736], [12.112, 14.741, 3.432], [7.697, 12.232, 0.691], [3.951, 9.754, 12.015], [6.718, 7.862, 1.503], [10.474, 4.296, 8.339], [9.711, 0.296, 9.488], [14.166, 3.555, 5.389], [0.918, 10.962, 14.717], [13.593, 14.249, 0.875], [3.649, 11.944, 2.636], [0.843, 7.514, 11.041], [9.724, 8.503, 4.573], [12.551, 6.072, 12.838], [7.875, 13.428, 8.589], [8.787, 12.621, 5.1], [13.694, 1.181, 7.05], [1.465, 12.502, 6.309], [4.662, 8.258, 7.904], [13.857, 4.513, 14.956], [11.619, 1.819, 13.6], [3.972, 12.879, 13.932], [2.027, 6.89, 15.266], [4.985, 4.058, 14.608], [5.51, 14.187, 6.406], [1.78, 6.571, 5.483], [2.741, 15.132, 8.827], [7.577, 6.89, 10.55], [13.548, 11.32, 0.651], [5.177, 10.864, 0.397], [3.59, 1.553, 15.134], [14.497, 5.098, 8.541], [7.017, 9.864, 7.278]], "Te": [[5.577, 13.365, 10.267], [9.051, 7.45, 7.146], [8.952, 0.307, 12.236], [2.721, 15.006, 5.748], [11.027, 3.917, 5.539], [10.329, 4.442, 12.013], [4.375, 5.469, 2.085], [10.432, 14.797, 6.439], [14.469, 1.956, 13.788], [5.641, 5.702, 8.654], [7.139, 9.987, 4.438], [11.53, 3.232, 0.774], [12.261, 10.526, 13.568], [10.137, 8.902, 10.863], [11.883, 13.187, 10.255], [15.249, 4.753, 11.24], [4.526, 7.418, 5.113], [11.135, 10.737, 6.712], [1.893, 4.287, 14.134], [4.518, 1.997, 8.433], [5.773, 14.957, 14.712], [7.113, 7.009, 13.875], [14.904, 13.3, 8.425], [2.61, 0.715, 11.789], [8.953, 9.743, 1.369], [12.897, 7.281, 9.348], [10.703, 12.285, 3.036], [6.408, 9.485, 10.524], [12.546, 6.957, 4.576], [0.165, 13.062, 12.731], [0.31, 6.254, 2.224], [2.074, 3.729, 5.311], [0.734, 1.889, 8.561], [2.259, 10.424, 9.867], [6.731, 2.904, 5.411], [2.058, 13.444, 0.735], [11.075, 14.51, 14.973], [11.093, 7.109, 15.136], [15.195, 12.99, 3.964], [8.058, 11.617, 13.189], [14.509, 2.003, 3.081], [6.001, 3.154, 11.927], [8.202, 2.709, 8.742], [4.022, 1.248, 2.591], [15.1, 8.101, 13.836], [6.766, 14.273, 3.861], [1.927, 6.039, 8.303], [7.542, 2.844, 0.369], [3.448, 6.983, 12.058], [9.758, 0.897, 2.445], [13.013, 9.034, 2.663], [2.232, 9.527, 2.379], [8.39, 6.201, 3.153], [4.587, 11.573, 6.773], [0.342, 9.42, 6.607], [12.433, 2.403, 9.317]]}}, "run_times": ["melt and quench on a learned NEP in LAMMPS, and an anneal on PET-MAD-S 1.6, 6 runs (98 to 102 atoms): 1,399 to 1,797 s each on 4 vCPUs (AMD EPYC).", "r²SCAN+rVV10 relaxation in VASP, 6 runs (98 to 102 atoms): 813 to 1,440 s each on 16 vCPUs (AMD EPYC, Intel Xeon).", "r²SCAN response to a field in VASP, 3 runs (98 to 102 atoms): 2,693 to 5,610 s each on 16 vCPUs (AMD EPYC).", "r²SCAN+rVV10 force constants in VASP, 3 runs (98 to 102 atoms): 566 to 825 s each on 16 vCPUs (AMD EPYC, Intel Xeon).", "r²SCAN+rVV10 elastic constants in VASP, 6 runs (98 to 102 atoms): 907 to 1,351 s each on 16 vCPUs (AMD EPYC, Intel Xeon).", "HSE06 levels in VASP, 4 runs (98 to 102 atoms): 229 to 380 s each on 16 vCPUs (AMD EPYC).", "r²SCAN optical spectrum in VASP, 4 runs (98 to 102 atoms): 542 to 801 s each on 16 vCPUs (AMD EPYC).", "r²SCAN response to a field in VASP, with no result: 64 s on 16 vCPUs (Intel Xeon)."]}